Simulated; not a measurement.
{"formula": "SrAuSi3", "space_group": "I4mm", "property": "sound speeds, the Debye temperature, and rough estimates of the thermal conductivity", "method": {"name": "Christoffel's equation for sound, starting from the crystal as relaxed in vdW-DF2", "program": "VASP 6.6.1", "run_in": "vdW-DF2", "by_quantity": ["Debye temperature, longitudinal speed of sound, transverse speed of sound: vdW-DF2, from the elastic constants"], "in_general": "The elastic constants, from strained cells in the ground state's own method, give the speeds and the Debye temperature. Cahill's model gives the conductivity of a glass, and Slack's formula a rough one for the crystal, with no scattering calculated and the anharmonicity guessed from Poisson's ratio. In our test on 51 measured crystals, with r²SCAN's elastic constants, Slack's was typically off by a factor of 2.6, either way. The ground state's own program gives the stresses. Our own scripts fit the elastic constants to them, and apply the published formulas."}, "structure": {"cell": {"a": 4.599, "c": 10.231}, "sites": [["Sr", "2a", 0, 0, 0], ["Au", "2a", 0, 0, 0.3725], ["Si", "2a", 0, 0, 0.6281], ["Si", "4b", 0, 0.5, 0.2453]], "relaxed_in": "vdW-DF2", "starting_structure": "a calculated one from the Materials Project"}, "values": {"longitudinal_sound_speed_of_a_polycrystal_in_km/s": 4.04, "shear_sound_speed_of_a_polycrystal_in_km/s": 2.11, "Debye_mean_of_the_sound_speeds_in_km/s": 2.35, "highest_sound_speed_in_any_direction_in_km/s": 4.2, "lowest_sound_speed_in_any_direction_in_km/s": 1.69, "acoustic_impedance_of_a_polycrystal_in_MRayl": 22.8, "Debye_temperature_from_the_elastic_constants_in_K": 251, "least_lattice_thermal_conductivity_at_300_K_by_Cahill's_model_in_W/(m_K)": 0.56, "lattice_thermal_conductivity_at_300_K_by_Slack's_formula_in_W/(m_K)": null}, "notes_on_the_results": {"notes": ["Sound, from the elastic constants by VASP's vdW-DF2: in a polycrystal 4.04 km/s lengthwise and 2.11 in shear, from a bulk modulus of 58.7 GPa, a shear modulus of 25.1 GPa and a density of 5.66 g/cm³. Its acoustic impedance is 22.8 MRayl.", "The three waves' speeds in km/s are 3.81, 2.40 and 2.05 along a; 4.08, 2.40 and 2.40 along c. Over all directions they range from 1.69 to 4.20.", "Debye temperature: 251 K, from a mean speed of 2.35 km/s, which is over the single crystal's directions and weights the slowest waves most.", "Cahill's model gives 0.56 W/(m K) at 300 K for the conductivity that its lattice would have as a glass, which is roughly the least that it could have.", "In vdW-DF2 it is a metal, whose electrons carry and scatter heat, so Slack's estimate is left out."]}, "run_times": {"this_calculation": ["The learned potential PET-OMat, finite-difference Hessian to precondition DFT's relaxation, 4 runs (5 atoms): 10 to 13 s each on 4 vCPUs, summing to 48 s.", "VASP, vdW-DF2 relaxation in a fixed cell for the elastic constants, 4 runs (5 atoms, 15×15×15 k-mesh, 3 steps): 10 to 24 min each on 16 vCPUs, summing to 64 min.", "Together these used 17 vCPU-hours."]}}